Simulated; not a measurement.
{"formula": "FrLi2I3", "space_group": "P-4m2", "property": "spin–orbit splittings at the band edges", "method": {"name": "r²SCAN with spin–orbit coupling", "program": "dft", "known_error": "In our tests on 11 semiconductors with no atom heavier than tellurium, r²SCAN's split-off energies were typically 5% under the measured ones (in Carrier and Wei, arXiv:cond-mat/0403409), while its gaps are usually too narrow, and its spin splittings have had only one test against measurement (Sakano et al., arXiv:1205.3005)."}, "notes": ["The bands, and so the gap, were made self-consistent with spin–orbit coupling, with no atom moved.", "Coordinates of k are in the reciprocal axes of the conventional cell.", "The remaining notes are on the crystal's structure and ground state.", "Nearly all the compounds of Fr from which the hull is built are copies of like elements' compounds, so a missing competing phase is likelier than usual.", "The gap of a halide in r²SCAN+rVV10 is typically 25 to 35% too narrow, by our tests.", "With spin–orbit coupling a gap in r²SCAN+rVV10 is usually too narrow, so it needn't be nearer the real one than the gap without."], "structure": {"cell": {"a": 4.573, "c": 10.793}, "sites": [["Fr", "1a", 0, 0, 0], ["Li", "2g", 0, 0.5, 0.3586], ["I", "1d", 0, 0, 0.5], ["I", "2f", 0.5, 0.5, 0.2106]], "relaxed_in": "r²SCAN+rVV10", "starting_structure": "a guess, made by putting other elements into another crystal's structure, with its cell estimated from like compounds, by learned potentials and a fit to DFT's volumes"}, "values": {"r²SCAN_gap_without_the_coupling_eV": 4.57, "r²SCAN_gap_with_the_coupling_eV": 4.27, "valence_top_at": "near k = (0.02, 0.02, 0)", "conduction_bottom_at": "Γ", "valence_spin_splitting_meV": 9, "valence_spin_splitting_coefficient_α_eV_Å": 0.14, "conduction_spin_splitting_meV": 0, "conduction_spin_splitting_coefficient_α_eV_Å": "under 0.05"}, "ground_state": {"method": "r²SCAN+rVV10", "program": "dft", "energy_above_hull_meV_per_atom": 9, "magnetic_order": "none"}, "notes_on_the_results": {"notes": ["Without the coupling, the valence edge at Γ has three levels within 82 meV. With it, the second pair of levels there lies 10 meV lower than the first, and the third 455 meV lower. The closest fit to one threefold level has a split-off energy of 444 meV. That doesn't count as a value, since without the coupling another level lies 524 meV lower, and the coupling here may be strong enough to mingle the two.", "Without the coupling, the conduction edge isn't a threefold level that lies clear of the other bands, so it gets no split-off energy.", "Spins at the valence edge: the band's two branches lie 9.2 meV apart. The edge lies 0.030 Å⁻¹ from Γ, where time reversal makes them meet, and 1.7 meV higher than the band there. Near Γ they part by 2αk, with a linear coefficient α of 0.14 eV Å across [0 0 1] and next to nothing along it. The spins turn the opposite way to k as k goes round the point, in Dresselhaus's pattern. Their component along any one axis makes up at most 50% of their squared length, with each direction of k weighted by its splitting squared. Rashba's pattern makes up 0% of the spins' squared length, with the same weights.", "Spins at the conduction edge: the band's two branches lie within 1 meV of each other. Near Γ they have no splitting that is linear in k, or one with a coefficient under 0.05 eV Å.", "The remaining notes are on the crystal's structure and ground state.", "The crystal lies 9 meV per atom above another structure of this formula, one built by analogy with a form of CsLi₂I₃, in space group Cmcm."]}, "run_times": {"this_property": ["r²SCAN single point, 2 runs (6 atoms): 9 s (75 k-points) and 18 s (192 k-points) on 4 vCPUs (Intel Xeon).", "r²SCAN single point with band energies, 2 runs (6 atoms, 75 k-points): 14 s (bands at 15 k-points) and 24 s (bands at 40 k-points) on 4 vCPUs (Intel Xeon).", "r²SCAN+SOC single point with band energies (6 atoms, 75 k-points, with a search for the band edges over many further k-points): 90 s on 16 vCPUs (Intel Xeon).", "Together these used 28 vCPU-minutes."]}}